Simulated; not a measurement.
{"formula": "Na3NdSc2Te6", "space_group": "C2/m", "property": "point defect", "of": {"defect": "N on Te's site", "site": ["Te", "8j", 0.2468, 0.1761, 0.2702]}, "method": {"name": "HSE06 supercell at one k-point, with the atoms held where r²SCAN+rVV10 left them after a search in PBEsol, and corrected for its size", "program": "VASP 6.6.1, with our DFT code for the band gap and the permittivities, and pydefect 0.10.1 for the correction"}, "notes": ["Charges from +1 to −1 were calculated, in a supercell of 48 atoms whose images lie 11.7 Å apart. There, at one mean-value k-point, away from Γ, VASP relaxed eleven defect structures with PBEsol, and then, with r²SCAN+rVV10, the best at each charge that the defect held. A relaxation stops, often at its first step in the second functional, once it is predicted to gain under 4 meV more in the first or 8 meV in the second, and that gain is counted. One that runs out of steps may have up to 50 meV left. The size correction (after Kumagai and Oba) uses a static permittivity of 10.4 to 19.8 by axis. Of two sites it is on the one that is lowest at a charge of −1, by 0.16 eV in PBEsol. Its other charges were started only there, and on another site its levels may differ.", "Only the nearest neighbours are listed, so longer bonds may be left out.", "A shallow level's depth isn't the hybrid's own, since the model takes its mass and permittivity from the study in r²SCAN.", "The remaining notes are on the crystal's structure and ground state.", "Nd is calculated as trivalent, with its 4f electrons held in the core, so their moment and levels are left out. Its PAW file is pslibrary's, regenerated with an added f projector that was set by agreement with VASP.", "Without spin–orbit coupling, a narrow gap in r²SCAN+rVV10 of a compound of Sb, Te, Hg or Tl can be too wide as well as too narrow.", "With spin–orbit coupling a gap in r²SCAN+rVV10 is usually too narrow, so it needn't be nearer the real one than the gap without.", "The ground state's values with spin–orbit coupling are our DFT code's without it, plus the changes that VASP finds in r²SCAN, since our DFT code can't add it with our PAW files that hold 4f electrons in the core."], "caution": "Some of these results are doubtful; see the notes after them.", "values": {"host_band_gap_eV": 1.52, "stable_charges": [0, -1], "transition_levels": [{"charges": "0/-1", "above_valence_band_eV": 0.02, "below_conduction_band_eV": 1.49, "kind": "shallow acceptor"}]}, "structure": {"cell": {"a": 7.481, "b": 12.965, "c": 7.824, "beta": 108.7}, "sites": [["Na", "2a", 0, 0, 0], ["Na", "4g", 0, 0.3402, 0], ["Nd", "2d", 0, 0.5, 0.5], ["Sc", "4h", 0, 0.1679, 0.5], ["Te", "4i", 0.2237, 0, 0.7283], ["Te", "8j", 0.2468, 0.1761, 0.2702]], "relaxed_in": "r²SCAN+rVV10", "starting_structure": "a calculated one from the Alexandria database"}, "ground_state": {"method": "r²SCAN+rVV10", "program": "our DFT code", "energy_above_hull_meV_per_atom": 12, "magnetic_order_without_4f_moments": "none"}, "notes_on_the_results": {"notes": ["VASP then ran HSE06 on two of the defect's structures and on the perfect cell, with the atoms held. Those are the states that were stable in r²SCAN or might become so, and the hybrid hasn't tested any other charge. The valence-band top is the perfect cell's highest level, moved by r²SCAN's step from its k-point to the true top, and the gap of 1.5 eV is HSE06's by our DFT code. These values leave out spin–orbit coupling, which narrows the ground state's gap by 0.28 eV. The 4f electrons of Nd are held in the core, so any band edge, level or trapping that they would bring is left out.", "As the Fermi level rises through the gap, the defect's charge goes from 0 to −1. (0/−1) is shallow: no deeper state of its hole was found, and a hydrogen-like model with a calculated band mass of 0.44 free-electron masses binds it by roughly 0.024 eV. No positive state was found to be stable in the gap.", "Counting from the valence-band top, the study from r²SCAN+rVV10's energies, in the same gap, has (0/−1) shallow, about 0.024 eV from the valence-band top by a hydrogen-like model.", "At a charge of −1, it has 2 Sc at 2.01 Å and 1 Nd at 2.32 Å, where Te had 2 Sc at 2.96 Å, 1 Nd at 3.14 Å and 3 Na at 3.15 to 3.27 Å (of which 3 Na are now 3.88 to 4.23 Å away), and lies 1.1 Å off the site.", "In HSE06 some of the charge is in a band at a charge of 0, so that state is left out.", "These further numbers aren't settled. A state at a charge of 0 isn't counted, since some of the charge is in a band. If it is counted, then by HSE06's own states, at 0 and −1, (0/−1) lies 0.08 eV inside the valence band. The energy of so spread a hole depends on the cell. At its one k-point, the perfect crystal's highest filled level lies 0.31 eV below the valence-band top, and the hole gains up to 0.09 eV by exchange with itself.", "The remaining notes are on the crystal's structure and ground state.", "The ground state's band edges weren't searched for again with spin–orbit coupling, so its gap with that may be too wide."], "on_the_method": {"known_error": "Only two deep acceptors' levels were checked, which were 0.06 and 0.13 eV deeper than measured."}}, "run_times": {"this_property": ["Our DFT code, r²SCAN single point, 2 runs (12 atoms): 13 s (3×3×3 k-mesh) and 31 s (108 k-points) on 4 vCPUs (Intel Xeon).", "Our DFT code, r²SCAN single point with band energies (12 atoms, 3×3×3 k-mesh, bands at 69 k-points): 12 s on 16 vCPUs (Intel Xeon).", "Our DFT code, r²SCAN single point with band energies, 3 runs (12 atoms): from 18 s (3×3×3 k-mesh, bands at 15 k-points) to 25 s (3×3×3 k-mesh, bands at 32 k-points) on 4 vCPUs (Intel Xeon), summing to 62 s.", "Our DFT code, HSE06 single point with band energies (12 atoms, 45 k-points, bands at 4 k-points): 3.9 min on 16 vCPUs (Intel Xeon).", "Our DFT code, r²SCAN DFPT Γ-point phonons, permittivity and Born charges with their ground state (12 atoms, 45 k-points, 96-point k-mesh for the field's response in a reduced basis): 13 min on 16 vCPUs (AMD EPYC).", "Our DFT code, r²SCAN DFPT permittivity and Born charges with their ground state (12 atoms, 180 k-points, 640-point k-mesh for the field's response in a reduced basis): 23 min on 16 vCPUs (Intel Xeon).", "pydefect, finite-size charge corrections, 11 runs: 2 to 6 s each on 4 vCPUs, summing to 38 s.", "Its runs, timed or not, include those on the perfect crystal, and the semilocal search for the defect's structures."]}}